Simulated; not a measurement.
{"formula": "Ba2LaAg5O6", "space_group": "C2/m", "property": "effective masses", "method": {"name": "r²SCAN without spin–orbit coupling or phonons, as the bare bands' conductivity masses, averaged over each edge's carriers at 300 K", "program": "The DFT code and BoltzTraP2 26.3.1", "known_error": "In our tests against HSE06 with spin–orbit coupling, r²SCAN's mean masses were 8% off for the electrons of 12 semiconductors and 13% off for the holes of nine, which were mostly too light."}, "notes": ["A carrier's mass is the harmonic mean over directions.", "The distance to the next band is the least at one k-point, among the states within 0.1 eV of the edge.", "Coordinates of k are in the reciprocal axes of the conventional cell.", "The remaining notes are on the crystal's structure and ground state.", "r²SCAN puts Cu's and Ag's filled d levels too high, so such a compound's gap is typically 0.8 to 1.5 eV too narrow, and can close."], "caution": "Some of these results are doubtful; see the notes after them.", "structure": {"cell": {"a": 12.708, "b": 3.675, "c": 10.502, "beta": 103.43}, "sites": [["Ag", "2a", 0, 0, 0], ["Ag", "4i", 0.0208, 0, 0.7547], ["Ag", "4i", 0.3405, 0, 0.0597], ["Ba", "4i", 0.276, 0, 0.6986], ["La", "2d", 0, 0.5, 0.5], ["O", "4i", 0.1105, 0, 0.4394], ["O", "4i", 0.1548, 0, 0.1088], ["O", "4i", 0.3756, 0, 0.2887]], "relaxed_in": "r²SCAN", "starting_structure": "a calculated one from the Open Quantum Materials Database"}, "values": {"electron_mass_mₑ": 0.89, "electron_masses_by_direction_mₑ": {"at 6° from the normal to the bc plane": 0.55, "along b": 0.84, "at 6° from c": 2.6}, "electron_density_of_states_mass_mₑ": 0.94, "effective_density_of_conduction_states_at_300_K_per_cm3": 2.3e+19, "conduction_bottom_at": "Γ", "distance_to_the_next_conduction_band_eV": 0.33, "hole_mass_mₑ": 1.7, "hole_masses_by_direction_mₑ": {"at 14° from a": 0.89, "at 14° from the normal to the ab plane": 1.9, "along b": 14}, "hole_density_of_states_mass_mₑ": 3.4, "effective_density_of_valence_states_at_300_K_per_cm3": 1.5e+20, "valence_top_at": "zone-boundary point k = (1, 0, −0.5)", "distance_to_the_next_valence_band_eV": 0.13}, "ground_state": {"method": "r²SCAN", "program": "dft", "energy_above_hull_meV_per_atom": 91, "magnetic_order": "none"}, "notes_on_the_results": {"notes": ["HSE06 puts the valence top near k = (1, 0.08, −0.5), so the holes' masses may differ from these."]}, "run_times": {"this_property": ["r²SCAN single point with band energies, 5 runs (14 atoms, 48 k-points): from 7 s (bands at 64 k-points) to 16 s (bands at 320 k-points) on 16 vCPUs (AMD EPYC), summing to 67 s.", "r²SCAN single point with band energies (14 atoms, 48 k-points, bands at 1 k-point): 10 s on 4 vCPUs (AMD EPYC).", "BoltzTraP2, band interpolation and Boltzmann transport (14 atoms, 6 bands, 576 irreducible k-points): 7 s on 4 vCPUs (AMD EPYC).", "Together these used 19 vCPU-minutes."]}}